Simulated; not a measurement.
{"material": "amorphous SiO₂/largely crystalline HfO₂ with an oxide layer of 75% Ta and 25% Cs", "family": "dipole layers between amorphous silica and largely crystalline hafnia", "design": {"dopant": "Ta", "codopant": "Cs", "share": 25}, "added_cations_1e14_per_cm2": {"Cs": 1.81, "Ta": 5.44}, "method": "Learned potentials made this structure. NEP89 quenched the two films, and PET-MAD relaxed them, and then, with every mass set to 25 u, melted the middle of the stack at 5000 K, held it at 3200 K for 4.5 ps, cooled it to 1400 K in 9 ps and then to 100 K, and relaxed it. r²SCAN at 500 eV (PAW, Γ point, dipole correction) then relaxed it for up to 12 steps, towards 0.12 eV/Å. Atoms tagged 0 stayed where the potentials put them, and those tagged 2 moved as one body. The undoped stacks' and crystalline oxides' values were calculated beforehand in the DFT code, with the same PAW files. A threshold shift is the vacuum step of a blank, which is the same stack with a layer of HfO₂, less this stack's.", "check_against_measurements": "This method missed its check: for six elements, differences between mean shifts were 0.32 V off, where 0.25 was allowed and predicting no change gives 0.44. That supports a large change's direction, and not its size. The other quantities are unchecked. No measured shift was compared for Cs.", "limits": "There is no silicon channel, gate metal or fixed charge, and the layer was put at the interface by hand. The potentials have no explicit long-range electrostatics. PET-MAD's energies favour large dipoles more than r²SCAN's do, so it probably exaggerates differences between layers. The slab's free faces can set its gap. The melt's height is fixed by an assumed volume for each oxide, which the added thickness mostly repeats.", "note": "This is one small glass. Its step scatters from glass to glass by 0.6 to 1.2 V, depending on the layer, so only the mean of many is a prediction. A state's shares are as the DFT code divides it among the atoms, and another division would give other shares.", "zero_of_the_shifts": "The blank only adds HfO₂ to HfO₂, which should shift nothing, yet its vacuum step lies 0.26 ± 0.05 V from that of the stack with no layer, for an unknown cause. So the zero of these shifts is unsure by about that much, and those from the blank were mostly more negative than the measured ones.", "threshold_shift_of_all_cells_V": {"mean": -0.837, "standard_error": 0.093, "cells": 128, "mean_from_the_stack_with_no_layer": -0.572}, "r2SCAN": {"vacuum_step_hafnia_less_silica_eV": -0.172, "slab_gap_eV": 3.744, "highest_filled_state_shares": {"O": 0.95, "Si": 0.0, "Hf": 0.04, "Cs": 0.0, "Ta": 0.01}, "lowest_empty_state_shares": {"O": 0.36, "Si": 0.01, "Hf": 0.05, "Cs": 0.0, "Ta": 0.57}, "threshold_shift_V": -1.682, "largest_force_left_eV_per_angstrom": 0.079, "dopants": {"Cs": {"effective_coordination_number": 6.05, "oxygen_bond_angstrom": 3.18, "share_of_its_oxygens_on_Si": 0.07, "share_of_its_oxygens_on_Hf": 0.71}, "Ta": {"effective_coordination_number": 4.96, "oxygen_bond_angstrom": 1.934, "share_of_its_oxygens_on_Si": 0.15, "share_of_its_oxygens_on_Hf": 0.65}}, "Si_O_Si_bridges": 46, "oxygens_on_one_Si": 4, "O_O_bonds": 0}, "structure_from_the_learned_potentials": {"cell_angstrom": [10.5, 10.5, 30.0], "elements": "O O O O O O O O O O Si O O Si O Si O Si Si Si O O Si O Si Si O O O O O O O O O Si Si Si Si O O O O Si Si Si Si O O O O O O Si O Si Si Si O Si Si O O O Si O O O O O O O Hf O O Hf O O O Hf Hf O Hf O Hf Hf Hf Hf O Hf O O Hf O O O Hf Hf Hf O O O O O O O O O O O O Hf Hf O Hf Hf O O O Hf O O Hf O O O O O Hf O O O O O O Hf O O Hf O O O O Hf O O O O O O O O Cs Cs O Ta Ta O Ta O O O Ta O Ta Ta O O", "tags": "000000101001100110010111001110000001011111110011010100101011101010111111111211222211112211212122112222211112221211221211111121212122122122112222111111111111111111111111", "positions_angstrom": [[5.554, 1.892, 6.261], [6.562, 4.452, 5.753], [10.26, 9.547, 7.699], [0.335, 1.472, 8.817], [4.855, 10.169, 7.626], [3.696, 0.195, 5.285], [9.615, 4.364, 11.534], [0.95, 10.071, 5.372], [3.549, 8.624, 13.294], [6.982, 8.707, 7.727], [5.445, 3.518, 6.555], [4.756, 2.24, 20.916], [5.173, 10.181, 12.23], [2.313, 3.588, 6.189], [0.058, 5.784, 7.964], [3.834, 6.519, 9.525], [8.859, 6.599, 17.477], [0.138, 5.9, 6.35], [1.889, 1.726, 8.421], [3.419, 7.134, 12.668], [4.656, 7.613, 8.531], [2.376, 6.621, 8.8], [0.5, 7.437, 13.546], [7.816, 3.732, 9.795], [2.177, 0.62, 5.745], [10.296, 10.442, 9.027], [7.141, 4.844, 12.115], [2.412, 10.415, 11.778], [8.113, 2.137, 11.768], [8.821, 9.131, 5.668], [3.919, 3.954, 6.098], [5.776, 3.847, 8.145], [0.394, 7.495, 6.0], [2.238, 0.575, 7.354], [6.264, 9.827, 5.485], [6.327, 9.288, 11.535], [7.304, 8.705, 6.113], [3.658, 10.147, 12.788], [1.065, 5.786, 9.236], [9.851, 6.496, 12.941], [8.858, 0.283, 9.764], [6.171, 5.837, 9.951], [3.719, 7.099, 11.078], [2.854, 3.685, 10.283], [7.601, 5.665, 6.195], [6.919, 4.729, 8.949], [8.706, 0.666, 11.351], [6.347, 7.675, 11.972], [7.612, 5.646, 7.818], [3.893, 4.853, 9.757], [9.173, 5.46, 5.749], [10.21, 0.612, 11.992], [2.057, 3.175, 7.736], [10.387, 9.056, 6.156], [0.674, 9.601, 10.11], [5.102, 0.3, 6.141], [6.942, 6.293, 11.316], [5.566, 8.991, 8.491], [1.41, 4.344, 9.918], [0.854, 9.987, 11.679], [8.141, 3.707, 11.389], [7.103, 7.134, 5.658], [4.292, 6.108, 13.598], [1.957, 2.213, 5.323], [9.745, 5.986, 11.432], [1.336, 4.87, 5.839], [5.985, 9.417, 9.974], [8.422, 6.668, 10.797], [3.083, 3.462, 11.894], [0.407, 6.559, 10.495], [2.844, 2.114, 9.717], [7.723, 10.006, 11.959], [5.048, 0.93, 18.953], [9.959, 10.114, 18.856], [3.247, 5.013, 19.078], [1.339, 7.225, 23.183], [6.584, 5.018, 19.073], [8.361, 2.259, 21.041], [8.339, 5.859, 24.658], [10.09, 4.56, 24.287], [4.842, 1.976, 23.186], [4.842, 5.856, 24.655], [10.094, 3.628, 20.752], [8.209, 7.477, 21.027], [3.024, 3.505, 17.385], [1.573, 6.378, 19.312], [6.588, 9.808, 24.285], [6.592, 4.563, 24.286], [2.623, 2.469, 19.123], [6.655, 8.931, 20.556], [6.588, 8.336, 22.893], [8.294, 4.843, 20.942], [1.338, 1.974, 23.187], [1.212, 4.825, 20.601], [1.338, 8.665, 24.708], [8.337, 0.607, 24.662], [4.944, 6.173, 19.527], [10.098, 8.896, 20.559], [10.087, 9.81, 24.286], [3.09, 3.086, 22.901], [10.09, 3.086, 22.899], [8.336, 8.666, 24.705], [4.843, 3.416, 24.712], [1.731, 10.165, 17.078], [1.58, 7.614, 21.023], [4.271, 5.28, 16.836], [4.845, 7.506, 21.061], [4.836, 0.607, 24.657], [10.09, 8.336, 22.896], [3.089, 8.337, 22.895], [1.326, 2.432, 21.238], [8.339, 7.224, 23.18], [2.994, 3.592, 20.732], [10.087, 7.023, 19.629], [4.838, 7.224, 23.181], [3.09, 4.56, 24.288], [8.394, 9.982, 20.818], [1.34, 5.855, 24.656], [1.915, 6.709, 13.152], [6.569, 3.581, 20.637], [6.659, 7.455, 19.092], [1.187, 7.462, 17.58], [3.124, 9.136, 20.789], [3.34, 7.77, 19.006], [8.34, 3.417, 24.712], [4.706, 9.903, 17.242], [10.087, 5.807, 22.7], [1.277, 10.065, 20.589], [8.34, 1.973, 23.187], [4.869, 4.729, 20.918], [1.339, 3.414, 24.715], [3.082, 0.558, 22.701], [6.787, 10.275, 18.896], [3.089, 5.809, 22.701], [10.085, 0.558, 22.702], [1.28, 0.758, 18.778], [4.839, 8.664, 24.709], [6.586, 0.558, 22.701], [8.405, 1.035, 19.316], [3.429, 7.741, 15.928], [1.336, 0.606, 24.66], [6.591, 5.808, 22.698], [6.592, 3.087, 22.898], [3.088, 9.811, 24.286], [0.931, 4.958, 17.862], [8.766, 1.903, 17.311], [0.541, 8.848, 12.769], [1.229, 2.411, 17.034], [5.524, 2.867, 13.415], [3.514, 0.871, 13.841], [0.033, 7.562, 15.086], [4.959, 10.012, 20.674], [6.738, 3.752, 15.965], [7.536, 9.184, 16.184], [4.502, 2.259, 17.458], [0.026, 6.294, 16.586], [10.045, 3.278, 17.426], [1.64, 5.551, 15.52], [8.269, 6.159, 19.435], [6.672, 2.256, 19.138], [10.304, 2.184, 19.281], [9.682, 4.493, 16.036], [3.131, 8.996, 17.381], [3.145, 10.383, 19.102], [3.798, 2.745, 13.531], [3.398, 5.937, 15.345], [9.233, 4.369, 18.865], [3.352, 3.684, 15.095]]}, "structure_after_r2SCAN": {"cell_angstrom": [10.5, 10.5, 30.0], "elements": "O O O O O O O O O O Si O O Si O Si O Si Si Si O O Si O Si Si O O O O O O O O O Si Si Si Si O O O O Si Si Si Si O O O O O O Si O Si Si Si O Si Si O O O Si O O O O O O O Hf O O Hf O O O Hf Hf O Hf O Hf Hf Hf Hf O Hf O O Hf O O O Hf Hf Hf O O O O O O O O O O O O Hf Hf O Hf Hf O O O Hf O O Hf O O O O O Hf O O O O O O Hf O O Hf O O O O Hf O O O O O O O O Cs Cs O Ta Ta O Ta O O O Ta O Ta Ta O O", "tags": "000000101001100110010111001110000001011111110011010100101011101010111111111211222211112211212122112222211112221211221211111121212122122122112222111111111111111111111111", "positions_angstrom": [[5.554, 1.892, 6.261], [6.562, 4.452, 5.753], [10.26, 9.547, 7.699], [0.335, 1.472, 8.817], [4.855, 10.169, 7.626], [3.696, 0.195, 5.285], [9.622, 4.39, 11.565], [0.95, 10.071, 5.372], [3.475, 8.594, 13.348], [6.982, 8.707, 7.727], [5.445, 3.518, 6.555], [5.815, 2.22, 20.917], [5.127, 10.119, 12.227], [2.313, 3.588, 6.189], [0.058, 5.784, 7.964], [3.817, 6.551, 9.52], [9.824, 6.597, 17.582], [0.138, 5.9, 6.35], [1.889, 1.726, 8.421], [3.486, 7.127, 12.615], [4.656, 7.613, 8.531], [2.357, 6.634, 8.803], [0.697, 7.362, 13.502], [7.837, 3.747, 9.793], [2.177, 0.62, 5.745], [10.296, 10.442, 9.027], [7.153, 4.85, 12.122], [2.402, 10.439, 11.836], [8.175, 2.151, 11.751], [8.821, 9.131, 5.668], [3.919, 3.954, 6.098], [5.776, 3.847, 8.145], [0.394, 7.495, 6.0], [2.238, 0.575, 7.354], [6.264, 9.827, 5.485], [6.312, 9.294, 11.522], [7.304, 8.705, 6.113], [3.641, 10.128, 12.846], [1.056, 5.788, 9.251], [9.916, 6.511, 13.007], [8.862, 0.277, 9.762], [6.208, 5.84, 9.953], [3.784, 7.214, 11.023], [2.883, 3.698, 10.312], [7.601, 5.665, 6.195], [6.919, 4.729, 8.949], [8.711, 0.662, 11.347], [6.364, 7.694, 11.947], [7.612, 5.646, 7.818], [3.898, 4.89, 9.766], [9.173, 5.46, 5.749], [10.198, 0.565, 12.016], [2.057, 3.175, 7.736], [10.387, 9.056, 6.156], [0.694, 9.621, 10.113], [5.102, 0.3, 6.141], [6.952, 6.302, 11.325], [5.566, 8.991, 8.491], [1.432, 4.356, 9.945], [0.864, 9.964, 11.697], [8.157, 3.722, 11.389], [7.103, 7.134, 5.658], [4.569, 6.176, 13.393], [1.957, 2.213, 5.323], [9.763, 6.014, 11.489], [1.336, 4.87, 5.839], [5.985, 9.445, 9.96], [8.441, 6.702, 10.866], [3.192, 3.458, 11.904], [0.385, 6.567, 10.493], [2.845, 2.13, 9.713], [7.694, 10.036, 11.941], [6.114, 0.966, 19.028], [11.025, 10.112, 18.893], [4.331, 5.038, 19.076], [2.411, 7.189, 23.216], [7.653, 5.013, 19.141], [9.428, 2.247, 21.081], [9.41, 5.823, 24.691], [11.161, 4.524, 24.32], [5.913, 1.94, 23.219], [5.913, 5.82, 24.688], [11.167, 3.628, 20.796], [9.274, 7.468, 21.069], [4.028, 3.494, 17.399], [2.634, 6.388, 19.291], [7.659, 9.772, 24.318], [7.663, 4.527, 24.318], [3.646, 2.489, 19.153], [7.714, 8.936, 20.621], [7.659, 8.3, 22.926], [9.371, 4.826, 20.992], [2.41, 1.938, 23.22], [2.278, 4.819, 20.561], [2.409, 8.629, 24.741], [9.408, 0.57, 24.695], [6.011, 6.159, 19.599], [11.17, 8.888, 20.598], [11.158, 9.774, 24.319], [4.162, 3.049, 22.934], [11.161, 3.05, 22.932], [9.408, 8.629, 24.738], [5.914, 3.38, 24.745], [2.822, 10.162, 17.113], [2.669, 7.592, 21.033], [5.263, 5.13, 16.685], [5.894, 7.5, 21.105], [5.907, 0.57, 24.69], [11.161, 8.299, 22.928], [4.16, 8.301, 22.928], [2.396, 2.437, 21.276], [9.41, 7.188, 23.213], [4.045, 3.598, 20.759], [11.154, 7.01, 19.688], [5.91, 7.188, 23.214], [4.162, 4.524, 24.321], [9.471, 9.971, 20.867], [2.411, 5.819, 24.689], [1.986, 6.585, 12.883], [7.646, 3.578, 20.683], [7.707, 7.457, 19.16], [2.128, 7.463, 17.586], [4.184, 9.137, 20.843], [4.4, 7.775, 19.006], [9.411, 3.381, 24.745], [5.811, 9.962, 17.271], [11.158, 5.771, 22.733], [2.341, 10.058, 20.625], [9.411, 1.937, 23.22], [5.927, 4.712, 20.968], [2.41, 3.378, 24.748], [4.153, 0.522, 22.734], [7.846, 10.28, 18.971], [4.161, 5.773, 22.734], [11.156, 0.522, 22.735], [2.341, 0.756, 18.804], [5.91, 8.628, 24.742], [7.658, 0.522, 22.734], [9.469, 1.021, 19.376], [4.591, 7.755, 15.994], [2.408, 0.569, 24.693], [7.662, 5.772, 22.731], [7.663, 3.051, 22.931], [4.159, 9.775, 24.319], [2.044, 4.943, 17.774], [9.79, 1.892, 17.342], [0.595, 8.808, 12.782], [2.23, 2.356, 17.078], [5.73, 2.661, 13.189], [3.584, 0.882, 13.872], [0.543, 7.453, 15.098], [6.015, 10.002, 20.72], [7.651, 3.381, 15.7], [8.618, 9.132, 16.329], [5.528, 2.259, 17.494], [0.958, 6.284, 16.633], [11.067, 3.254, 17.469], [2.562, 5.906, 15.417], [9.32, 6.169, 19.497], [7.748, 2.266, 19.178], [11.354, 2.177, 19.324], [10.673, 4.477, 16.078], [4.258, 9.045, 17.43], [4.211, 10.395, 19.144], [4.027, 2.724, 13.502], [4.334, 6.004, 15.323], [10.345, 4.385, 18.915], [3.933, 3.71, 15.091]]}, "run_times": ["melt and quench of 2 cells with the learned potential PET-MAD, 64 runs (168 atoms): 2,110 to 6,771 s each on 4 vCPUs (AMD EPYC, Intel Xeon).", "r²SCAN relaxation, 128 runs (168 atoms): 144 to 1,174 s each on 16 vCPUs (AMD EPYC, Intel Xeon).", "HSE06 single point, 4 runs (168 atoms): 467 to 1,101 s each on 16 vCPUs (AMD EPYC)."]}